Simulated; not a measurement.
{"material": "amorphous SiO₂/largely crystalline HfO₂ with an oxide layer of 75% Ca and 25% In", "family": "dipole layers between amorphous silica and largely crystalline hafnia", "design": {"dopant": "In", "codopant": "Ca", "share": 75}, "added_cations_1e14_per_cm2": {"Ca": 5.44, "In": 1.81}, "method": "Learned potentials made this structure. NEP89 quenched the two films, and PET-MAD relaxed them, and then, with every mass set to 25 u, melted the middle of the stack at 5000 K, held it at 3200 K for 4.5 ps, cooled it to 1400 K in 9 ps and then to 100 K, and relaxed it. r²SCAN at 500 eV (PAW, Γ point, dipole correction) then relaxed it for up to 12 steps, towards 0.12 eV/Å. Atoms tagged 0 stayed where the potentials put them, and those tagged 2 moved as one body. The undoped stacks' and crystalline oxides' values were calculated beforehand in the DFT code, with the same PAW files. A threshold shift is the vacuum step of a blank, which is the same stack with a layer of HfO₂, less this stack's.", "check_against_measurements": "This method missed its check: for six elements, differences between mean shifts were 0.32 V off, where 0.25 was allowed and predicting no change gives 0.44. That supports a large change's direction, and not its size. The other quantities are unchecked. No measured shift was compared for Ca. No measured shift was compared for In.", "limits": "There is no silicon channel, gate metal or fixed charge, and the layer was put at the interface by hand. The potentials have no explicit long-range electrostatics. PET-MAD's energies favour large dipoles more than r²SCAN's do, so it probably exaggerates differences between layers. The slab's free faces can set its gap. The melt's height is fixed by an assumed volume for each oxide, which the added thickness mostly repeats.", "note": "This is one small glass. Its step scatters from glass to glass by 0.6 to 1.2 V, depending on the layer, so only the mean of many is a prediction. A state's shares are as the DFT code divides it among the atoms, and another division would give other shares.", "zero_of_the_shifts": "The blank only adds HfO₂ to HfO₂, which should shift nothing, yet its vacuum step lies 0.26 ± 0.05 V from that of the stack with no layer, for an unknown cause. So the zero of these shifts is unsure by about that much, and those from the blank were mostly more negative than the measured ones.", "threshold_shift_of_all_cells_V": {"mean": -0.703, "standard_error": 0.071, "cells": 127, "mean_from_the_stack_with_no_layer": -0.442}, "r2SCAN": {"vacuum_step_hafnia_less_silica_eV": -1.192, "slab_gap_eV": 3.688, "highest_filled_state_shares": {"O": 0.94, "Si": 0.03, "Hf": 0.0, "In": 0.0, "Ca": 0.02}, "lowest_empty_state_shares": {"O": 0.54, "Si": 0.02, "Hf": 0.19, "In": 0.22, "Ca": 0.03}, "threshold_shift_V": 0.047, "largest_force_left_eV_per_angstrom": 1.601, "dopants": {"Ca": {"effective_coordination_number": 5.32, "oxygen_bond_angstrom": 2.371, "share_of_its_oxygens_on_Si": 0.52, "share_of_its_oxygens_on_Hf": 0.67}, "In": {"effective_coordination_number": 5.04, "oxygen_bond_angstrom": 2.171, "share_of_its_oxygens_on_Si": 0.18, "share_of_its_oxygens_on_Hf": 1.0}}, "Si_O_Si_bridges": 41, "oxygens_on_one_Si": 14, "O_O_bonds": 0}, "structure_from_the_learned_potentials": {"cell_angstrom": [10.5, 10.5, 29.0], "elements": "O O O O O O O O O Si O O Si Si O Si Si Si O O O O O O O Si O O O O O Si O O O O O O O O O O Si Si Si O Si O O O Si O O O Si Si O O Si Si Si O Si O Si Si O O Si O Si Si O Hf O O Hf Hf Hf O O Hf Hf O O O O Hf O O O O Hf Hf Hf Hf Hf O O O O Hf Hf O O O Hf O Hf O O O Hf Hf O O Hf O O Hf O Hf O O O Hf Hf O O O O O O Hf O O O O O O O O O O O In O O O Ca O Ca Ca O Ca In Ca O O O Ca", "tags": "01101110110101000101001000100111001000011100110111111101000100000100111121112212122111121122111111222112222212221121222222121221111122122212111111111111111111111", "positions_angstrom": [[2.528, 2.356, 7.966], [2.479, 8.075, 11.014], [9.446, 0.318, 10.716], [9.384, 2.866, 5.694], [0.467, 2.616, 14.331], [10.386, 4.437, 12.621], [9.703, 8.954, 13.191], [5.701, 1.542, 8.352], [3.349, 4.526, 11.075], [1.338, 7.406, 10.084], [9.777, 0.232, 5.963], [1.004, 6.055, 10.923], [1.121, 2.605, 8.74], [2.895, 3.75, 17.679], [4.651, 5.591, 5.424], [5.046, 5.304, 8.578], [5.757, 1.38, 6.739], [10.291, 9.792, 9.778], [10.267, 6.33, 7.779], [7.323, 4.729, 15.593], [6.161, 8.542, 8.081], [0.676, 4.146, 8.584], [4.898, 9.173, 12.882], [8.3, 8.687, 6.412], [2.06, 7.514, 8.564], [2.782, 2.344, 6.348], [2.703, 10.45, 11.852], [6.246, 7.569, 5.638], [6.214, 5.723, 7.546], [10.436, 8.224, 10.214], [1.405, 10.174, 9.659], [10.032, 5.524, 11.473], [2.756, 3.814, 5.66], [6.211, 10.37, 6.264], [7.105, 1.974, 10.449], [10.495, 1.789, 7.899], [9.468, 9.701, 8.418], [2.093, 6.323, 6.255], [4.251, 1.66, 6.126], [4.081, 9.402, 9.56], [1.598, 2.45, 10.318], [6.24, 8.417, 10.688], [6.706, 8.83, 6.584], [8.045, 3.649, 6.28], [2.763, 9.646, 10.487], [4.359, 2.103, 10.558], [3.29, 5.213, 6.242], [7.17, 8.028, 13.117], [2.734, 2.489, 12.684], [4.767, 6.701, 9.412], [0.597, 4.202, 14.122], [5.675, 4.032, 9.375], [7.116, 10.451, 12.08], [9.118, 6.598, 12.211], [1.117, 7.121, 7.293], [8.079, 1.091, 11.434], [1.428, 1.684, 5.699], [7.371, 4.934, 5.452], [9.78, 4.975, 8.545], [3.091, 2.972, 11.193], [6.162, 5.963, 5.941], [6.855, 2.518, 6.304], [9.676, 9.382, 6.847], [8.59, 4.231, 7.72], [10.389, 1.69, 6.267], [5.28, 8.259, 9.405], [3.717, 4.89, 7.773], [0.492, 8.458, 6.602], [6.321, 9.041, 12.178], [9.28, 5.102, 10.093], [5.706, 2.43, 9.711], [8.724, 7.665, 13.356], [3.585, 9.164, 23.576], [6.222, 3.738, 16.864], [0.15, 0.242, 19.931], [5.92, 5.786, 17.554], [1.836, 2.763, 23.146], [1.836, 8.012, 23.144], [10.02, 9.991, 14.823], [7.088, 6.723, 23.512], [5.459, 0.466, 17.763], [3.585, 5.348, 22.045], [5.336, 8.011, 23.144], [1.706, 0.198, 17.886], [6.254, 2.298, 15.499], [6.981, 0.406, 19.883], [8.35, 0.463, 15.054], [0.089, 0.098, 22.045], [7.973, 7.769, 18.31], [10.312, 4.737, 15.467], [0.084, 3.914, 23.569], [5.335, 9.478, 21.756], [1.718, 1.506, 19.376], [5.222, 1.548, 19.429], [5.441, 6.519, 19.333], [0.232, 9.387, 18.271], [10.355, 3.92, 17.371], [5.297, 8.416, 18.91], [0.087, 6.724, 23.512], [3.587, 1.474, 23.518], [1.836, 4.227, 21.754], [6.918, 9.469, 18.219], [3.097, 9.623, 13.718], [8.838, 9.482, 21.752], [1.838, 1.501, 21.564], [8.839, 6.753, 21.558], [8.836, 2.761, 23.139], [0.087, 9.165, 23.57], [8.671, 1.715, 19.068], [7.083, 3.912, 23.565], [5.333, 1.499, 21.558], [7.087, 1.472, 23.509], [8.976, 6.48, 19.472], [1.743, 6.556, 19.39], [5.336, 6.75, 21.561], [1.332, 0.144, 14.253], [5.334, 2.762, 23.139], [8.835, 4.23, 21.751], [8.842, 1.502, 21.556], [0.085, 5.347, 22.044], [1.838, 6.749, 21.561], [7.086, 0.096, 22.043], [10.484, 8.857, 16.358], [3.586, 3.915, 23.572], [1.932, 5.099, 17.868], [7.085, 5.347, 22.044], [3.586, 0.097, 22.05], [0.16, 5.372, 19.951], [10.494, 2.704, 19.15], [2.008, 7.945, 17.986], [3.62, 5.826, 19.853], [3.536, 0.423, 19.892], [1.839, 9.476, 21.752], [8.837, 8.014, 23.14], [8.825, 10.479, 18.084], [3.586, 6.722, 23.516], [0.086, 1.473, 23.516], [5.334, 4.229, 21.75], [2.52, 7.85, 14.214], [7.086, 9.163, 23.569], [7.152, 5.642, 19.977], [4.047, 0.074, 15.232], [4.154, 3.805, 16.69], [8.798, 2.72, 17.241], [3.4, 2.911, 19.03], [7.642, 6.643, 16.38], [9.299, 5.59, 17.7], [1.713, 2.793, 17.066], [0.002, 7.87, 19.553], [2.984, 6.114, 12.533], [1.986, 4.997, 14.207], [8.404, 2.763, 14.629], [0.681, 1.509, 12.308], [8.818, 1.966, 12.522], [2.707, 2.181, 14.913], [6.2, 0.259, 15.428], [1.153, 6.829, 15.7], [6.692, 2.824, 18.751], [6.604, 8.912, 16.326], [8.953, 7.185, 14.877], [3.637, 9.543, 17.535]]}, "structure_after_r2SCAN": {"cell_angstrom": [10.5, 10.5, 29.0], "elements": "O O O O O O O O O Si O O Si Si O Si Si Si O O O O O O O Si O O O O O Si O O O O O O O O O O Si Si Si O Si O O O Si O O O Si Si O O Si Si Si O Si O Si Si O O Si O Si Si O Hf O O Hf Hf Hf O O Hf Hf O O O O Hf O O O O Hf Hf Hf Hf Hf O O O O Hf Hf O O O Hf O Hf O O O Hf Hf O O Hf O O Hf O Hf O O O Hf Hf O O O O O O Hf O O O O O O O O O O O In O O O Ca O Ca Ca O Ca In Ca O O O Ca", "tags": "01101110110101000101001000100111001000011100110111111101000100000100111121112212122111121122111111222112222212221121222222121221111122122212111111111111111111111", "positions_angstrom": [[2.528, 2.356, 7.966], [2.519, 8.145, 10.96], [9.615, 0.554, 10.58], [9.384, 2.866, 5.694], [0.609, 2.732, 14.342], [10.52, 4.43, 12.564], [9.719, 9.086, 12.811], [5.701, 1.542, 8.352], [3.366, 4.511, 10.929], [1.348, 7.471, 10.073], [9.777, 0.232, 5.963], [1.036, 6.112, 10.89], [1.121, 2.605, 8.74], [3.069, 4.075, 17.393], [4.651, 5.591, 5.424], [5.046, 5.304, 8.578], [5.757, 1.38, 6.739], [10.342, 9.87, 9.74], [10.267, 6.33, 7.779], [7.537, 4.921, 15.295], [6.161, 8.542, 8.081], [0.676, 4.146, 8.584], [5.307, 9.856, 13.237], [8.3, 8.687, 6.412], [2.06, 7.514, 8.564], [2.782, 2.344, 6.348], [2.964, 10.487, 11.72], [6.246, 7.569, 5.638], [6.214, 5.723, 7.546], [10.466, 8.309, 10.22], [1.445, 10.225, 9.586], [10.102, 5.514, 11.452], [2.756, 3.814, 5.66], [6.211, 10.37, 6.264], [7.201, 2.095, 10.355], [10.495, 1.789, 7.899], [9.468, 9.701, 8.418], [2.093, 6.323, 6.255], [4.251, 1.66, 6.126], [3.991, 9.419, 9.295], [1.636, 2.441, 10.302], [5.89, 8.568, 10.773], [6.706, 8.83, 6.584], [8.045, 3.649, 6.28], [2.803, 9.694, 10.364], [4.437, 2.109, 10.552], [3.29, 5.213, 6.242], [7.196, 8.049, 12.888], [2.805, 2.501, 12.638], [4.754, 6.714, 9.397], [0.75, 4.312, 14.07], [5.708, 4.059, 9.363], [7.408, 10.485, 11.831], [9.189, 6.548, 12.241], [1.117, 7.121, 7.293], [8.238, 1.257, 11.296], [1.428, 1.684, 5.699], [7.371, 4.934, 5.452], [9.78, 4.975, 8.545], [3.136, 2.96, 11.138], [6.162, 5.963, 5.941], [6.855, 2.518, 6.304], [9.676, 9.382, 6.847], [8.59, 4.231, 7.72], [10.389, 1.69, 6.267], [5.193, 8.292, 9.342], [3.717, 4.89, 7.773], [0.492, 8.458, 6.602], [6.409, 9.263, 12.154], [9.307, 5.107, 10.096], [5.754, 2.463, 9.682], [8.772, 7.816, 13.113], [3.945, 9.487, 23.303], [6.152, 4.021, 16.364], [0.477, 0.538, 19.646], [6.005, 6.104, 17.185], [2.196, 3.086, 22.873], [2.197, 8.336, 22.871], [10.009, 9.812, 14.652], [7.448, 7.046, 23.24], [5.791, 0.788, 17.509], [3.945, 5.672, 21.773], [5.696, 8.335, 22.872], [2.064, 0.491, 17.619], [6.335, 2.446, 15.138], [7.411, 0.843, 19.553], [8.481, 0.488, 14.906], [0.45, 0.422, 21.772], [8.169, 7.993, 18.005], [10.525, 4.954, 15.388], [0.444, 4.237, 23.297], [5.695, 9.802, 21.484], [2.125, 1.837, 19.073], [5.586, 1.916, 19.12], [5.79, 6.826, 19.022], [0.687, 9.584, 17.949], [10.507, 4.15, 17.341], [5.696, 8.756, 18.744], [0.447, 7.048, 23.239], [3.948, 1.797, 23.246], [2.197, 4.551, 21.481], [7.229, 9.787, 17.841], [3.155, 9.81, 13.656], [9.199, 9.806, 21.48], [2.198, 1.824, 21.291], [9.2, 7.077, 21.285], [9.196, 3.084, 22.866], [0.447, 9.489, 23.297], [9.313, 1.663, 19.001], [7.444, 4.235, 23.292], [5.693, 1.823, 21.285], [7.448, 1.796, 23.236], [9.272, 6.825, 19.2], [2.094, 6.84, 19.16], [5.696, 7.074, 21.288], [1.282, 0.075, 14.027], [5.695, 3.085, 22.866], [9.196, 4.554, 21.478], [9.202, 1.826, 21.284], [0.446, 5.671, 21.771], [2.199, 7.073, 21.288], [7.447, 0.419, 21.77], [10.877, 8.824, 16.161], [3.946, 4.238, 23.299], [2.2, 5.463, 17.568], [7.445, 5.671, 21.771], [3.946, 0.42, 21.777], [0.465, 5.665, 19.64], [10.897, 3.014, 19.095], [2.447, 8.244, 17.818], [3.971, 6.127, 19.594], [3.895, 0.785, 19.619], [2.199, 9.8, 21.479], [9.198, 8.338, 22.868], [9.26, 10.515, 17.824], [3.946, 7.046, 23.243], [0.447, 1.796, 23.243], [5.694, 4.552, 21.477], [2.926, 7.928, 14.022], [7.447, 9.487, 23.296], [7.472, 5.954, 19.714], [3.962, 0.313, 15.222], [4.118, 4.096, 16.166], [9.106, 2.788, 17.283], [3.657, 3.278, 18.713], [7.828, 6.784, 16.177], [9.392, 5.78, 17.508], [1.856, 3.062, 16.965], [0.346, 8.154, 19.286], [3.138, 6.131, 12.349], [2.154, 5.088, 14.046], [8.604, 2.788, 14.57], [0.705, 1.611, 12.322], [8.898, 2.132, 12.429], [2.843, 2.347, 14.876], [6.182, 0.381, 14.97], [1.696, 6.894, 15.597], [6.416, 3.446, 18.247], [6.624, 9.156, 16.078], [9.016, 7.7, 14.716], [4.021, 9.834, 17.383]]}, "run_times": ["melt and quench of 2 cells with the learned potential PET-MAD, 64 runs (161 atoms): 2,178 to 7,550 s each on 4 vCPUs (AMD EPYC, Intel Xeon).", "r²SCAN relaxation, 127 runs (161 atoms): 115 to 838 s each on 16 vCPUs (AMD EPYC, Intel Xeon).", "HSE06 single point, 4 runs (161 atoms): 594 to 730 s each on 16 vCPUs (AMD EPYC)."]}